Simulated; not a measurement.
{"formula": "LaY7O12", "space_group": "I2_12_12_1", "property": "quasiparticle band gap", "method": {"name": "G₀W₀ from r²SCAN, without phonons or spin–orbit coupling, but for the values that name the coupling", "program": "dft", "known_error": "In our tests on 25 oxides such as SnO₂, CaO and LaAlO₃, G₀W₀ from r²SCAN missed 12 measured band gaps by 0.4 eV on average, either way, and lay 0.3 above 13 edges of absorption."}, "notes": ["r²SCAN puts the empty f levels of La among the d levels and mixes the two, which GW on fixed orbitals can't undo. Where those states form the conduction bottom, the gap can come out too wide. In our tests on eleven such crystals, a start from HSE06 gave from 0.7 eV less to 0.5 more than one from r²SCAN, and 0.2 less in the median, where in other wide gaps it gives 0.2 to 0.5 more.", "For the gap with spin–orbit coupling, each band edge is moved as the coupling moves it in r²SCAN.", "Excitons absorb light below this gap: by some tens of meV in a covalent semiconductor, by up to several tenths of an eV in an oxide, and by 1 to 4 eV where molecular ions or separate groups, such as NO₂⁻ or VO₄³⁻, hold them.", "The DFT code gives the quasiparticle levels, and our own scripts extrapolate them in plane waves and k-points and interpolate them onto a denser mesh of k-points.", "Coordinates of k are in the reciprocal axes of the conventional cell."], "caution": "Some of these results are doubtful; see the notes after them.", "structure": {"cell": {"a": 10.697, "b": 10.707, "c": 10.721}, "sites": [["La", "4c", 0, 0.25, 0.2214], ["Y", "4a", 0.2852, 0, 0.25], ["Y", "4a", 0.7786, 0, 0.25], ["Y", "4b", 0.25, 0.214, 0], ["Y", "4b", 0.25, 0.7178, 0], ["Y", "4c", 0, 0.25, 0.7172], ["Y", "8d", 0.0025, 0.4989, 0.9955], ["O", "8d", 0.0977, 0.141, 0.869], ["O", "8d", 0.104, 0.3658, 0.3765], ["O", "8d", 0.1289, 0.4001, 0.6432], ["O", "8d", 0.1335, 0.0897, 0.134], ["O", "8d", 0.1394, 0.1305, 0.5988], ["O", "8d", 0.146, 0.3711, 0.0971]], "relaxed_in": "r²SCAN", "starting_structure": "a guess, made by putting other elements into another crystal's structure, and relaxing or resizing it with learned potentials"}, "values": {"band_gap_eV": 5.85, "gap_type": "indirect", "valence_top_at": "zone-boundary point k = (0, 0, 1)", "conduction_bottom_at": "Γ", "least_direct_gap_eV": 6.0, "least_direct_gap_at": "Γ", "numerical_error_eV": 0.1, "quasiparticle_weight_at_valence_top": 0.77, "quasiparticle_weight_at_conduction_bottom": 0.84, "gap_between_the_same_states_in_r²SCAN_eV": 4.31, "gap_between_the_same_states_with_bare_exchange_eV": 13.3, "band_gap_with_spin_orbit_eV": 5.83, "least_direct_gap_with_spin_orbit_eV": 5.99}, "ground_state": {"method": "r²SCAN", "program": "dft", "energy_above_hull_meV_per_atom": 13, "band_gap_eV": 4.31, "magnetic_order": "none"}, "notes_on_the_results": {"notes": ["Those differ slightly, which adds to the error of any difference between the runs, and can by itself fail a check.", "On 8 k-points, with the screening and the empty bands cut off at 100 eV, G₀W₀'s gap is an unconverged 5.28 eV. Extrapolating the mesh, from 4 and 8 points, changes that by −0.01 eV. Extrapolating the basis, by runs with harder PAW files and cutoffs of up to 260 eV on a coarser mesh, and by a remainder that is fitted to higher cutoffs in small cells, changes it by +0.58 eV. The numerical error is about ±0.10 eV, mostly from the basis."]}, "run_times": {"this_property": ["G₀W₀@r²SCAN quasiparticle energies with their ground state, 2 runs (40 atoms, 1,554 bands, 100 eV screening cutoff): 2.4 min (4 k-points) and 3.7 min (2×2×2 k-mesh) on 16 vCPUs (Intel Xeon).", "G₀W₀@r²SCAN quasiparticle energies with their ground state (40 atoms, 1 k-point, 1,554 bands, 100 eV screening cutoff): 64 s on 4 vCPUs (Intel Xeon).", "G₀W₀@r²SCAN quasiparticle energies with their ground state, 2 runs (40 atoms, 1 k-point): 4.5 min (1,660 bands, 105 eV screening cutoff) and 17 min (3,115 bands, 165 eV screening cutoff) on 16 vCPUs (Intel Xeon).", "G₀W₀@r²SCAN quasiparticle energies with their ground state (40 atoms, 1 k-point, 6,004 bands, 260 eV screening cutoff): 40 min on 60 vCPUs (Intel Xeon).", "r²SCAN+SOC single point with band energies (40 atoms, 3×3×3 k-mesh, with a search for the band edges over many further k-points): 1.7 min on 16 vCPUs (Intel Xeon).", "r²SCAN single point with band energies (40 atoms, 3×3×3 k-mesh, bands at 1 k-point): 73 s on 4 vCPUs (Intel Xeon).", "Together these used 48 vCPU-hours."]}}